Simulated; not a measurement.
{"formula": "Rb3Ac2BiSe6", "space_group": "C2/m", "property": "spin–orbit splittings at the band edges", "method": {"name": "r²SCAN with spin–orbit coupling", "program": "dft", "known_error": "In our tests on 11 semiconductors with no atom heavier than tellurium, r²SCAN's split-off energies were typically 5% under the measured ones (in Carrier and Wei, arXiv:cond-mat/0403409), while its gaps are usually too narrow, and its spin splittings have had only one test against measurement (Sakano et al., arXiv:1205.3005)."}, "notes": ["The bands, and so the gap, were made self-consistent with spin–orbit coupling, with no atom moved.", "The crystal has an inversion, which with time reversal keeps every level twofold, so no band's spins are split.", "Coordinates of k are in the reciprocal axes of the conventional cell.", "The remaining notes are on the crystal's structure and ground state.", "Without spin–orbit coupling, the gap in r²SCAN+rVV10 of a compound of Pb, Bi or Po can be far wider than the real one, as it is in PbTe and Bi₂Te₃.", "With spin–orbit coupling a gap in r²SCAN+rVV10 is usually too narrow, so it needn't be nearer the real one than the gap without."], "structure": {"cell": {"a": 7.762, "b": 13.444, "c": 8.341, "beta": 108.1}, "sites": [["Rb", "2a", 0, 0, 0], ["Rb", "4g", 0, 0.3328, 0], ["Bi", "2d", 0, 0.5, 0.5], ["Ac", "4h", 0, 0.1666, 0.5], ["Se", "4i", 0.2482, 0, 0.7093], ["Se", "8j", 0.2307, 0.3391, 0.7093]], "relaxed_in": "r²SCAN+rVV10", "starting_structure": "a calculated one from the Alexandria database"}, "values": {"r²SCAN_gap_without_the_coupling_eV": 3.13, "r²SCAN_gap_with_the_coupling_eV": 2.39, "valence_top_at": "near k = (0, 0.33, 0)", "conduction_bottom_at": "near k = (0.26, 0.3, −0.21)", "valence_spin_splitting_meV": 0, "valence_spin_splitting_coefficient_α_eV_Å": 0, "conduction_spin_splitting_meV": 0, "conduction_spin_splitting_coefficient_α_eV_Å": 0}, "ground_state": {"method": "r²SCAN+rVV10", "program": "dft", "energy_above_hull_meV_per_atom": 7, "magnetic_order": "none"}, "notes_on_the_results": {"notes": ["Without the coupling, neither edge is a threefold level that lies clear of the other bands, so no split-off energy is given."]}, "run_times": {"this_property": ["r²SCAN single point, 2 runs (12 atoms): 23 s (3×3×3 k-mesh) and 62 s (100 k-points) on 4 vCPUs (Intel Xeon).", "r²SCAN single point with band energies, 2 runs (12 atoms, 3×3×3 k-mesh): 12 s (bands at 82 k-points) and 49 s (bands at 94 k-points) on 16 vCPUs.", "r²SCAN single point with band energies (12 atoms, 3×3×3 k-mesh, bands at 30 k-points): 53 s on 4 vCPUs (Intel Xeon).", "r²SCAN+SOC single point with band energies (12 atoms, 3×3×3 k-mesh, with a search for the band edges over many further k-points): 7.8 min on 16 vCPUs (AMD EPYC).", "Together these used 2.5 vCPU-hours."]}}